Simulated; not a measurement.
{"formula": "KCuSbI6", "space_group": "C2", "property": "Mössbauer parameters", "of": {"nucleus": "121Sb"}, "method": {"name": "r²SCAN+rVV10", "program": "dft", "known_error": "In our tests its isomer shifts missed 16 measured ones by 0.5 mm/s on average, and its quadrupole couplings missed 83 measured ones of various elements, three of them Sb's, by 10% in the median."}, "notes": ["The isomer shift is against InSb, from the density at the nucleus by a straight line that is fitted to the measured shifts of 16 sites. In our tests that line put InSb itself at +0.47 mm/s, and not at zero. How well it ranks similar crystals hasn't been tested.", "Spin–orbit coupling is left out, which can move the gradients at and beside Sb and I. In our tests it moved some heavy elements' by next to nothing, and Bi's in Bi₂Se₃ by over half."], "caution": "The crystal's structure or ground state is in some doubt; see the notes after the results.", "values": {"sites": {"Sb": {"isomer_shift_mm_per_s": -5.22, "quadrupole_coupling_mm_per_s": -1.35, "Vzz_1e21_V_per_m2": 3.09, "asymmetry": 0.29, "Vzz_axis": "along a (towards a neighbouring I)"}}}, "structure": {"cell": {"a": 9.324, "b": 11.048, "c": 7.838, "beta": 113.79}, "sites": [["K", "2a", 0, 0, 0], ["Cu", "2b", 0, 0.1837, 0.5], ["Sb", "2b", 0, 0.5318, 0.5], ["I", "4c", 0.1012, 0.3254, 0.7858], ["I", "4c", 0.1252, 0.6948, 0.8063], ["I", "4c", 0.1904, 0.0069, 0.5149]], "relaxed_in": "r²SCAN+U+rVV10 (U = 3 eV on Cu)", "starting_structure": "a calculated one from the Alexandria database"}, "ground_state": {"method": "r²SCAN+U+rVV10", "program": "dft", "energy_above_hull_meV_per_atom": 86, "magnetic_order": "none"}, "notes_on_the_results": {"notes": ["The parameters are for atoms at rest. Velocities are for the γ ray of 37.13 keV. They are calculated without the U, on the structure that r²SCAN+U+rVV10 gave. The coupling is eQVzz, for the ground level's tabulated quadrupole moment Q of −543 mb (Stone, IAEA, INDC(NDS)-0833, 2021).", "By Löwdin's projections, Sb's valence shell holds 1.84 s and 2.56 p electrons, of which the p orbital along the axis of Vzz holds 0.84 electrons, and the two across it 0.86 each on average. These counts move charge from anions to cations, so they compare only between sites with like neighbours, and to about 0.03 electron. In our tests an imbalance of under 0.2 electron followed the gradient poorly. In a few test crystals an s electron was worth about −19 mm/s of shift, and a p electron +1.", "The remaining notes are on the crystal's structure and ground state.", "The crystal comes out as a metal with its U, which suits insulators: a U favours moments, and an order of charges or orbitals that would open a gap can be missed."]}, "run_times": {"this_property": ["r²SCAN+rVV10 single point (9 atoms, 36 k-points): 28 s on 4 vCPUs (Intel Xeon).", "r²SCAN+rVV10 single point (9 atoms, 294 k-points): 12 s on 16 vCPUs (AMD EPYC).", "r²SCAN+rVV10 single point with electric field gradients, 2 runs (9 atoms): 2.1 min (567 k-points) and 2.7 min (1,152 k-points) on 16 vCPUs (Intel Xeon).", "r²SCAN+rVV10 single point (9 atoms, 294 k-points): 27 s on 16 vCPUs (AMD EPYC).", "Together these used 89 vCPU-minutes."]}}